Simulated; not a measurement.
{"formula": "C13H19ClGeN2", "space_group": "P-1", "property": "orbital make-up of the electronic states", "method": {"name": "r²SCAN+rVV10, with Löwdin's projections of the states", "program": "our DFT code", "known_error": "In our tests on 61 crystals, our DFT code and VASP agreed within 0.05 eV on a centre and 1 point on a share nine times in ten, but another choice of orbitals often changes a share by 10 to 60% of itself, and typically moves a centre by 0.1 eV, or by 0.3 for an early metal's d and 0.7 for a metal's p."}, "notes": ["Our DFT code projects the states on free atoms' orbitals, made orthogonal by Löwdin's method, and our own script averages over energy, so counts and shares are approximate.", "A shell's centre is the mean energy of the middle 80% of its filled states, over all its element's atoms, and its marks are the means around their 10% and 90% points. Its count includes its share of the bonds, so a formally empty shell has one too.", "Energies are from the valence-band top, and states are counted down to −12 eV, or −17 for Ge 4s. A shell may have gaps between its marks, so its centre is a mean and needn't be a level. Weight in a distant band can pull a mark far out, and the centre too.", "The shares of the highest filled and the lowest empty state are means over any states that are degenerate with them. Those within 0.3 eV can differ, since a flatter band nearby can outweigh that state.", "The rest of the states lies in shells that aren't named, such as most elements' outer s, or in no orbital, as between the atoms.", "The remaining notes are on the crystal's structure and ground state.", "In a crystal of molecules, the gap in r²SCAN+rVV10 was typically 35 to 45% narrower than by G₀W₀ in our tests."], "caution": "Some of these results are doubtful; see the notes after them.", "structure": {"cell": {"a": 7.596, "b": 9.608, "c": 10.705, "alpha": 116.5, "beta": 96.24, "gamma": 104.15}, "sites": [["N", "2i", 0.0502, 0.1047, 0.2554], ["N", "2i", 0.2551, 0.1274, 0.8717], ["H", "2i", 0.0819, 0.4024, 0.2765], ["H", "2i", 0.1201, 0.6842, 0.4715], ["H", "2i", 0.1202, 0.6815, 0.1246], ["H", "2i", 0.1818, 0.4494, 0.6852], ["H", "2i", 0.1695, 0.6415, 0.9566], ["H", "2i", 0.1922, 0.3025, 0.1428], ["H", "2i", 0.2377, 0.3163, 0.4355], ["H", "2i", 0.2319, 0.5354, 0.0433], ["H", "2i", 0.305, 0.1099, 0.4369], ["H", "2i", 0.3322, 0.9353, 0.5242], ["H", "2i", 0.3414, 0.2118, 0.2978], ["H", "2i", 0.3415, 0.3648, 0.8157], ["H", "2i", 0.3766, 0.6024, 0.2925], ["H", "2i", 0.3966, 0.5842, 0.4499], ["H", "2i", 0.3997, 0.9095, 0.1631], ["H", "2i", 0.445, 0.3689, 0.9944], ["H", "2i", 0.4667, 0.8002, 0.2429], ["H", "2i", 0.484, 0.2265, 0.045], ["H", "2i", 0.5074, 0.4822, 0.3161], ["Ge", "2i", 0.1578, 0.9365, 0.8945], ["C", "2i", 0.0363, 0.9886, 0.294], ["C", "2i", 0.0748, 0.7442, 0.4154], ["C", "2i", 0.1041, 0.3323, 0.6755], ["C", "2i", 0.1439, 0.1458, 0.7781], ["C", "2i", 0.1838, 1, 0.394], ["C", "2i", 0.2005, 0.8941, 0.4461], ["C", "2i", 0.2001, 0.2821, 0.7564], ["C", "2i", 0.2068, 0.366, 0.2595], ["C", "2i", 0.2174, 0.2494, 0.318], ["C", "2i", 0.2232, 0.6548, 0.0618], ["C", "2i", 0.3822, 0.5176, 0.3335], ["C", "2i", 0.4128, 0.7898, 0.1388], ["C", "2i", 0.4438, 0.2412, 0.9514], ["Cl", "2i", 0.3081, 0.7678, 0.7328]], "relaxed_in": "r²SCAN+rVV10", "starting_structure": "a measured one from the Crystallography Open Database"}, "values": {"filled_shells": {"N 2p": {"electrons_per_atom": 3.5, "centre_eV": -4.89, "lower_mark_eV": -9.3, "upper_mark_eV": -0.8}, "H 1s": {"electrons_per_atom": 0.7, "centre_eV": -5.55, "lower_mark_eV": -10.2, "upper_mark_eV": -3.2}, "Ge 4s": {"electrons_per_atom": 1.6, "centre_eV": -5.43, "lower_mark_eV": -11.0, "upper_mark_eV": -0.6}, "Ge 4p": {"electrons_per_atom": 1.6, "centre_eV": -2.67, "lower_mark_eV": -6.4, "upper_mark_eV": -0.6}, "C 2p": {"electrons_per_atom": 2.9, "centre_eV": -5.38, "lower_mark_eV": -9.4, "upper_mark_eV": -2.6}, "Cl 3p": {"electrons_per_atom": 5.5, "centre_eV": -2.4, "lower_mark_eV": -4.2, "upper_mark_eV": -1.2}}, "shares_within_0.3_eV_of_the_valence_band_top_percent": {"C 2p": 46, "N 2p": 29, "Cl 3p": 10, "Ge 4s": 6, "Ge 4p": 5, "H 1s": 3, "the rest": 2}, "shares_within_0.3_eV_of_the_conduction_band_bottom_percent": {"C 2p": 77, "N 2p": 11, "Ge 4p": 4, "H 1s": 2, "Cl 3p": 2, "the rest": 4}, "shares_of_the_highest_filled_state_percent": {"C 2p": 40, "N 2p": 32, "Cl 3p": 12, "Ge 4s": 7, "Ge 4p": 5, "H 1s": 3, "the rest": 2}, "shares_of_the_lowest_empty_state_percent": {"C 2p": 79, "N 2p": 11, "Ge 4p": 3, "H 1s": 1, "Cl 3p": 1, "the rest": 4}}, "ground_state": {"method": "r²SCAN+rVV10", "program": "our DFT code", "energy_above_hull_meV_per_atom": 141, "magnetic_order": "none"}, "notes_on_the_results": {"notes": ["What a shell has below the lowest energy that is counted, as in the 2s bands of N, O and F, is left out, so its count can be short. That limit may run through a band here, so the marks and centres of H 1s may depend on it."]}, "run_times": {"this_property": ["Our DFT code, r²SCAN+rVV10 single point with density of states (72 atoms, 36 k-points, 336-point k-mesh for the density of states): 2.7 min on 16 vCPUs (AMD EPYC)."]}}